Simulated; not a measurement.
{"formula": "Ca3Cu8Sn4", "space_group": "P6_3mc", "property": "relaxed structure and formation energy", "method": {"name": "r²SCAN", "program": "dft", "known_error": "On alloys and other crystals with few anions or none in our tests, it missed measured formation enthalpies by 0.05 eV per atom and volumes by 1.5% on average. Its competing phases and elements may have used any of our builds. Put on one zero, their energies agreed within 0.13 meV per atom in nine of ten, but about one magnetic run in fifty ended in another state."}, "notes": ["A learned potential took the relaxation's first steps, and DFT finished it. No distortion of lower symmetry was looked for, except any that an order of spins or orbitals brings, so the crystal may be unstable against one.", "The values with spin–orbit coupling rest on a further run, with no atom moved. All the others leave it out.", "The hull is built from a list of measured and predicted phases of these elements, in the same method. Most of those were relaxed by a learned potential and then loosely by DFT, which in a few left the potential's cell as it was.", "In our tests the cohesive energies of 22 transition metals missed by 0.4 eV per atom on average, and a compound carries its elements' errors in proportion.", "The states at the Fermi level are averaged over about 0.1 eV.", "A label such as Cu1 counts that element's sites, in the structure's order.", "The formation energy is relative to fcc Ca, fcc Cu and grey Sn.", "Our list of phases has no other structure of this formula, so none was compared.", "r²SCAN puts grey tin, the reference for Sn, about 0.1 eV per atom too far below white tin, the metal (against the real difference in Mehl et al., arXiv:2010.07168). So a metal's formation energy can be about 0.1 eV too high for each Sn atom, as our fit to measured intermetallics also finds, with a wide scatter. That changes its energy above the hull only where elemental Sn is a competing phase."], "structure": {"cell": {"a": 9.098, "c": 7.667}, "sites": [["Ca", "6c", 0.4755, 0.5245, 0], ["Cu", "2a", 0, 0, 0.2232], ["Cu", "2b", "1/3", "2/3", 0.3352], ["Cu", "6c", 0.101, 0.899, 0.9752], ["Cu", "6c", 0.1626, 0.8374, 0.6664], ["Sn", "2b", "1/3", "2/3", 0.6926], ["Sn", "6c", 0.1685, 0.8315, 0.2927]], "relaxed_in": "r²SCAN", "before_relaxation": {"source": "a calculated one from the Materials Project", "space_group": "P6_3mc", "cell": {"a": 9.084, "c": 7.715}, "sites": [["Ca", "6c", 0.4758, 0.5242, 0], ["Cu", "2a", 0, 0, 0.2227], ["Cu", "2b", "1/3", "2/3", 0.3389], ["Cu", "6c", 0.1003, 0.8997, 0.9743], ["Cu", "6c", 0.1625, 0.8375, 0.6651], ["Sn", "2b", "1/3", "2/3", 0.6947], ["Sn", "6c", 0.1684, 0.8316, 0.2907]]}}, "values": {"formation_energy_eV_per_atom": -0.309, "energy_above_hull_meV_per_atom": 5, "cohesive_energy_eV_per_atom": 3.67, "band_gap_eV": 0.0, "states_at_fermi_level_per_eV_per_atom": 0.37, "unenhanced_sommerfeld_coefficient_mJ_per_K2_per_mol_of_atoms": 0.87, "density_g_per_cm3": 6.67, "volume_Å3_per_atom": 18.32, "magnetic_order": "none", "formation_energy_with_spin_orbit_eV_per_atom": -0.309, "band_gap_with_spin_orbit_eV": 0.0, "states_at_fermi_level_with_spin_orbit_per_eV_per_atom": 0.37, "dimensions_of_bonding": 3, "is_polar": true, "nearest_neighbours_Å": {"Cu–Cu": 2.48, "Cu–Sn": 2.62, "Ca–Cu": 3.14}, "neighbours": {"Ca": "8 Cu at 3.14 to 3.57 Å, 6 Sn at 3.24 to 3.35 Å and 4 Ca (2 at 3.88 and 2 at 3.91 Å)", "Cu1": "9 Cu (3 at 2.48, 3 at 2.50 and 3 at 2.60 Å) and 3 Sn at 2.71 Å [icosahedron]", "Cu2": "4 Sn (3 at 2.62 and 1 at 2.74 Å) and 6 Ca (3 at 3.27 and 3 at 3.41 Å)", "Cu3": "7 Cu at 2.48 to 2.76 Å, 3 Sn (1 at 2.66 and 2 at 2.70 Å) and 2 Ca at 3.20 Å [icosahedron]", "Cu4": "4 Cu (1 at 2.56, 1 at 2.60 and 2 at 2.68 Å), 4 Sn (1 at 2.70, 2 at 2.78 and 1 at 2.87 Å) and 4 Ca (2 at 3.14 and 2 at 3.57 Å)", "Sn1": "4 Cu (3 at 2.70 and 1 at 2.74 Å) and 6 Ca (3 at 3.25 and 3 at 3.35 Å)", "Sn2": "8 Cu at 2.62 to 2.87 Å and 4 Ca (2 at 3.24 and 2 at 3.31 Å) [distorted icosahedron]"}, "lowest_mixture_of_other_formulas": [{"formula": "Ca6Cu2Sn7", "space_group": "C2/m", "share_of_atoms": 0.4, "formation_energy_eV_per_atom": -0.617, "structure_is_from": "the Materials Project"}, {"formula": "Cu", "share_of_atoms": 0.4}, {"formula": "CaCu2Sn2", "space_group": "C2/m", "share_of_atoms": 0.2, "formation_energy_eV_per_atom": -0.338, "structure_is_from": "the Materials Project"}], "energy_above_that_mixture_meV_per_atom": 5}, "notes_on_the_results": {"notes": ["The relaxed crystal is itself among the listed phases, one from the Materials Project, and the Materials Project or the COD lists a sample in its space group.", "No lower state came from starting with parallel spins."]}, "run_times": {"relaxation_and_ground_state": ["r²SCAN single point, 4 runs (30 atoms): from 40 s (3×3×3 k-mesh, spin-polarised) to 84 s (252 k-points) on 4 vCPUs, summing to 4.0 min.", "r²SCAN single point (30 atoms, 80 k-points, spin-polarised, light settings): 24 s on 16 vCPUs (AMD EPYC).", "r²SCAN relaxation (30 atoms, 80 k-points, 5 steps): 25 s on 16 vCPUs (AMD EPYC).", "r²SCAN single point with band energies (30 atoms, 5×5×5 k-mesh, bands at 68 k-points): 5 s on one H100 GPU.", "r²SCAN single point with density of states (30 atoms, 4×4×4 k-mesh, 8×8×8 k-mesh for the density of states): 33 s on 16 vCPUs (AMD EPYC).", "r²SCAN+SOC single point with density of states (30 atoms, 4×4×4 k-mesh, 8×8×8 k-mesh for the density of states): 8 s on one H100 GPU.", "Together these used 38 vCPU-minutes and 13 s of an H100."]}}